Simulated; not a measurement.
{"series": "The ions of TaF₅₋ₙ(NH2)ₙ, in the gas", "what_changes": "the number of F ligands that NH2 replaces, n", "about": "These values are gathered from the members' own records, and the series may have further members that aren't given here. A pair of members is compared in the methods that have both. The methods disagree on it if two put it in opposite orders, each by more than any stated margin, and it's otherwise too close to tell if one is within that margin. Signs are counted likewise. A percentage is null where the mean size is within the margin. Agreement between methods doesn't show that they're right.", "quantities": [{"quantity": "the vertical ionisation energy, in eV", "methods_and_checks": ["Single points in PySCF, in a triple-zeta basis with diffuse functions (quadruple zeta for CCSD(T)), on ωB97X-D3(BJ) structures, with a shared spin–orbit shift and, unless the value is vertical, zero-point energy. A member may never have been made. The check that follows covers only the members that are marked as within it. On 24 measured vertical ionisation energies of transition metals' compounds (d⁰ and d¹⁰ halides and oxides, metallocenes and two carbonyls), ωB97M-V is off by a mean of 0.22 eV (2.3%), which passes the limit of 5% that was set beforehand, as do its trends."], "members": [{"member": "TaF5", "ωB97M-V": 15.13, "PBE0-D3(BJ)": 14.59, "r²SCAN-D4": 13.97, "B2GP-PLYP-D3(BJ)": 15.41, "CCSD(T)": 15.39}, {"member": "TaF4(NH2)", "ωB97M-V": 11.34, "PBE0-D3(BJ)": 11.2, "r²SCAN-D4": 11.05, "B2GP-PLYP-D3(BJ)": 11.31, "CCSD(T)": 11.39}, {"member": "Ta(NH2)5", "ωB97M-V": 8.5, "PBE0-D3(BJ)": 8.04, "r²SCAN-D4": 7.74, "B2GP-PLYP-D3(BJ)": 8.36, "CCSD(T)": 8.41}], "agreement": {"margin": 0.05, "all methods": {"on_each_member's_sign": {"agree": 3, "disagree": 0}, "on_each_pair's_order": {"agree": 3, "disagree": 0}}, "PBE0-D3(BJ) against ωB97M-V": {"on_each_member's_sign": {"agree": 3, "disagree": 0}, "on_each_pair's_order": {"agree": 3, "disagree": 0}, "mean_difference": -0.38, "mean_absolute_difference_as_percent_of_the_mean_size": 3.3, "mean_absolute_difference_in_changes_between_members_as_percent_of_their_mean_size": 6.0}, "r²SCAN-D4 against ωB97M-V": {"on_each_member's_sign": {"agree": 3, "disagree": 0}, "on_each_pair's_order": {"agree": 3, "disagree": 0}, "mean_difference": -0.737, "mean_absolute_difference_as_percent_of_the_mean_size": 6.3, "mean_absolute_difference_in_changes_between_members_as_percent_of_their_mean_size": 13.1}, "B2GP-PLYP-D3(BJ) against ωB97M-V": {"on_each_member's_sign": {"agree": 3, "disagree": 0}, "on_each_pair's_order": {"agree": 3, "disagree": 0}, "mean_difference": 0.0367, "mean_absolute_difference_as_percent_of_the_mean_size": 1.3, "mean_absolute_difference_in_changes_between_members_as_percent_of_their_mean_size": 6.3}, "CCSD(T) against ωB97M-V": {"on_each_member's_sign": {"agree": 3, "disagree": 0}, "on_each_pair's_order": {"agree": 3, "disagree": 0}, "mean_difference": 0.0733, "mean_absolute_difference_as_percent_of_the_mean_size": 1.1, "mean_absolute_difference_in_changes_between_members_as_percent_of_their_mean_size": 5.3}}}, {"quantity": "the adiabatic ionisation energy, in eV", "methods_and_checks": ["Single points in PySCF, in a triple-zeta basis with diffuse functions (quadruple zeta for CCSD(T)), on ωB97X-D3(BJ) structures, with a shared spin–orbit shift and, unless the value is vertical, zero-point energy. A member may never have been made. Each ion has the lowest form that any start reached. Other isomers weren't searched for, and may lie lower. The check that follows covers only the members that are marked as within it. On 23 measured adiabatic ionisation energies of transition metals' compounds (small oxides, carbonyls, Cp compounds and three monofluorides), ωB97M-V is off by a mean of 0.22 eV (2.9%), which passes the limit of 5% that was set beforehand, as do its trends."], "members": [{"member": "TaF5", "ωB97M-V": 13.36, "PBE0-D3(BJ)": 13.26, "r²SCAN-D4": 13.32, "B2GP-PLYP-D3(BJ)": 13.38, "CCSD(T)": 13.42}, {"member": "TaF4(NH2)", "ωB97M-V": 10.02, "PBE0-D3(BJ)": 9.91, "r²SCAN-D4": 9.82, "B2GP-PLYP-D3(BJ)": 9.99, "CCSD(T)": 10.04}, {"member": "Ta(NH2)5", "ωB97M-V": 7.64, "PBE0-D3(BJ)": 7.44, "r²SCAN-D4": 7.36, "B2GP-PLYP-D3(BJ)": 7.59, "CCSD(T)": 7.68}], "agreement": {"margin": 0.05, "all methods": {"on_each_member's_sign": {"agree": 3, "disagree": 0}, "on_each_pair's_order": {"agree": 3, "disagree": 0}}, "PBE0-D3(BJ) against ωB97M-V": {"on_each_member's_sign": {"agree": 3, "disagree": 0}, "on_each_pair's_order": {"agree": 3, "disagree": 0}, "mean_difference": -0.137, "mean_absolute_difference_as_percent_of_the_mean_size": 1.3, "mean_absolute_difference_in_changes_between_members_as_percent_of_their_mean_size": 1.7}, "r²SCAN-D4 against ωB97M-V": {"on_each_member's_sign": {"agree": 3, "disagree": 0}, "on_each_pair's_order": {"agree": 3, "disagree": 0}, "mean_difference": -0.173, "mean_absolute_difference_as_percent_of_the_mean_size": 1.7, "mean_absolute_difference_in_changes_between_members_as_percent_of_their_mean_size": 4.2}, "B2GP-PLYP-D3(BJ) against ωB97M-V": {"on_each_member's_sign": {"agree": 3, "disagree": 0}, "on_each_pair's_order": {"agree": 3, "disagree": 0}, "mean_difference": -0.02, "mean_absolute_difference_as_percent_of_the_mean_size": 0.3, "mean_absolute_difference_in_changes_between_members_as_percent_of_their_mean_size": 1.2}, "CCSD(T) against ωB97M-V": {"on_each_member's_sign": {"agree": 3, "disagree": 0}, "on_each_pair's_order": {"agree": 3, "disagree": 0}, "mean_difference": 0.04, "mean_absolute_difference_as_percent_of_the_mean_size": 0.4, "mean_absolute_difference_in_changes_between_members_as_percent_of_their_mean_size": 0.7}}}, {"quantity": "the adiabatic electron affinity, in eV", "methods_and_checks": ["Single points in PySCF, in a triple-zeta basis with diffuse functions (quadruple zeta for CCSD(T)), on ωB97X-D3(BJ) structures, with a shared spin–orbit shift and, unless the value is vertical, zero-point energy. A member may never have been made. Each ion has the lowest form that any start reached. Other isomers weren't searched for, and may lie lower. The check that follows covers only the members that are marked as within it. On 36 measured adiabatic electron affinities of transition metals' compounds (mostly oxides and carbonyls, with only two halides), ωB97M-V is off by a mean of 0.20 eV (9.8%), which passes the limit of 12% that was set beforehand, as do its trends."], "members": [{"member": "TaF5", "ωB97M-V": 1.2, "PBE0-D3(BJ)": 1.1, "r²SCAN-D4": 1.03, "B2GP-PLYP-D3(BJ)": 1.1, "CCSD(T)": 1.16}, {"member": "TaF4(NH2)", "ωB97M-V": 0.81, "PBE0-D3(BJ)": 0.67, "r²SCAN-D4": 0.5, "B2GP-PLYP-D3(BJ)": 0.69, "CCSD(T)": 0.77}, {"member": "Ta(NH2)5", "ωB97M-V": 0.05, "PBE0-D3(BJ)": -0.08, "r²SCAN-D4": -0.17, "B2GP-PLYP-D3(BJ)": -0.08, "CCSD(T)": 0.06}], "agreement": {"margin": 0.05, "all methods": {"on_each_member's_sign": {"agree": 2, "disagree": 1}, "on_each_pair's_order": {"agree": 3, "disagree": 0}}, "PBE0-D3(BJ) against ωB97M-V": {"on_each_member's_sign": {"agree": 2, "disagree": 0, "too_close_to_tell": 1}, "on_each_pair's_order": {"agree": 3, "disagree": 0}, "mean_difference": -0.123, "mean_absolute_difference_as_percent_of_the_mean_size": 18.0, "mean_absolute_difference_in_changes_between_members_as_percent_of_their_mean_size": 3.5}, "r²SCAN-D4 against ωB97M-V": {"on_each_member's_sign": {"agree": 2, "disagree": 0, "too_close_to_tell": 1}, "on_each_pair's_order": {"agree": 3, "disagree": 0}, "mean_difference": -0.233, "mean_absolute_difference_as_percent_of_the_mean_size": 34.0, "mean_absolute_difference_in_changes_between_members_as_percent_of_their_mean_size": 12.2}, "B2GP-PLYP-D3(BJ) against ωB97M-V": {"on_each_member's_sign": {"agree": 2, "disagree": 0, "too_close_to_tell": 1}, "on_each_pair's_order": {"agree": 3, "disagree": 0}, "mean_difference": -0.117, "mean_absolute_difference_as_percent_of_the_mean_size": 17.0, "mean_absolute_difference_in_changes_between_members_as_percent_of_their_mean_size": 2.6}, "CCSD(T) against ωB97M-V": {"on_each_member's_sign": {"agree": 2, "disagree": 0, "too_close_to_tell": 1}, "on_each_pair's_order": {"agree": 3, "disagree": 0}, "mean_difference": -0.0233, "mean_absolute_difference_as_percent_of_the_mean_size": 4.4, "mean_absolute_difference_in_changes_between_members_as_percent_of_their_mean_size": 4.3}}}, {"quantity": "the peak of the total cross section for ionisation by electrons, in Å²", "methods_and_checks": ["The binary-encounter-Bethe (BEB) model, on PySCF's Hartree–Fock orbitals with its threshold moved to DFT's ionisation energy, or on G₀W₀'s levels from ωB97X-D3(BJ). Both have core potentials beyond Ne. On 1 measured peak cross section of a transition metal's compound, BEB on Hartree–Fock's levels is off by 0.30 Å² (2.0%), but that is too few to judge."], "members": [{"member": "TaF5", "BEB on Hartree–Fock's levels": 7.78, "BEB on G₀W₀'s levels": 9.39}, {"member": "TaF4(NH2)", "BEB on Hartree–Fock's levels": 9.14, "BEB on G₀W₀'s levels": 11.0}, {"member": "Ta(NH2)5", "BEB on Hartree–Fock's levels": 17.6, "BEB on G₀W₀'s levels": 20.7}], "agreement": {"BEB on G₀W₀'s levels against BEB on Hartree–Fock's levels": {"on_each_member's_sign": {"agree": 3, "disagree": 0}, "on_each_pair's_order": {"agree": 3, "disagree": 0}, "mean_difference": 2.19, "mean_absolute_difference_as_percent_of_the_mean_size": 19.0, "mean_absolute_difference_in_changes_between_members_as_percent_of_their_mean_size": 15.2}}}, {"quantity": "the mean static electronic polarisability, in Å³", "methods_and_checks": ["ωB97M-V without its VV10 term, in PySCF, with all electrons in x2c-TZVPPall and diffuse functions. The polarisability is the electronic part alone, from the dipole in small static fields. The check that follows covers only the members that are marked as within it. On 16 measured polarisabilities (of hydrides, halides, three metallocenes and OsO4), ωB97M-V is off by a mean of 0.31 Å³ (3.6%), which passes the limit of 6% that was set beforehand, as do its trends."], "members": [{"member": "TaF5", "ωB97M-V": 5.88}, {"member": "TaF4(NH2)", "ωB97M-V": 7.34}, {"member": "Ta(NH2)5", "ωB97M-V": 14.3}]}]}